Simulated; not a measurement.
{"formula": "K5IBr4", "space_group": "I4/mmm", "property": "refractive index and optical absorption", "method": {"name": "r²SCAN with spin–orbit coupling, by independent particles, with the shift that would give HSE06's gap without the coupling, and without excitons, local fields or phonons", "program": "dft", "known_error": "In our tests it missed 15 measured gaps of compounds of Tl, Pb or Bi by 0.4 eV on average, mostly too low, and eight refractive indices were 4% too high."}, "notes": ["Each transition is smeared by 0.1 eV, which limits how well an onset is placed.", "The onsets rest on HSE06's gap, which is too narrow in such halides, and leave out excitons, which lower a real edge and so take back part of that error. In our tests on five, that gap lay from 1.5 eV under the measured edge of absorption to 0.3 above it.", "The remaining notes are on the crystal's structure and ground state.", "The gap of a halide in r²SCAN+rVV10 is typically 25 to 35% too narrow, by our tests.", "With spin–orbit coupling a gap in r²SCAN+rVV10 is usually too narrow, so it needn't be nearer the real one than the gap without."], "values": {"refractive_index_at_long_wavelengths": 1.64, "electronic_permittivity": 2.68, "refractive_index_at_589_nm": 1.66, "birefringence_at_long_wavelengths": 0.001, "birefringence_at_589_nm": 0.001, "abbe_number": 34, "onset_of_direct_absorption_at_1_per_μm_eV": 5.15, "onset_above_band_gap_eV": 0.33, "onset_of_direct_absorption_at_10_per_μm_eV": 6.16, "direct_absorption_at_589_nm_per_μm": 0, "efficiency_of_an_ideal_solar_cell_0.5_μm_thick_by_direct_absorption_percent": 0.0}, "structure": {"cell": {"a": 4.706, "c": 33.161}, "sites": [["K", "2a", 0, 0, 0], ["K", "4e", 0, 0, 0.2003], ["K", "4e", 0, 0, 0.3961], ["I", "2b", 0, 0, 0.5], ["Br", "4e", 0, 0, 0.1014], ["Br", "4e", 0, 0, 0.2986]], "relaxed_in": "r²SCAN+rVV10", "starting_structure": "a calculated one from the Alexandria database"}, "ground_state": {"method": "r²SCAN+rVV10", "program": "dft", "energy_above_hull_meV_per_atom": 11, "magnetic_order": "none"}, "notes_on_the_results": {"notes": ["Every transition is moved up by 0.44 eV, which without the coupling would make the least direct gap 5.13 eV, as in HSE06. The coupling narrows r²SCAN's least direct gap by 0.31 eV, to 4.38 eV, which the shift makes 4.82 eV. It narrows r²SCAN's band gap by 0.31 eV, and the same change turns the 5.13 eV in HSE06 into 4.82 eV.", "Direct absorption that is under 1 per μm, but can still matter in a thick piece, begins at the least direct gap of 4.82 eV.", "Some polarisation reaches 1 per μm at 5.12 eV, and at 5.21 eV all of them do, a spread of 0.09 eV. By axis, it is first reached at 5.21 eV across c and 5.12 eV along c.", "Up to 12 eV, the mean ε₂, smoothed by 0.1 eV, has peaks of 4.1 at 7.9 eV and 3.9 at 10.3 eV.", "Without the coupling, by the same functional and shift, absorption would reach 1 per μm at 5.36 eV, which is 0.23 eV above its band gap of 5.13 eV; the spread between polarisations would be 0.12 eV; the index at 589 nm would be 1.66; the Abbe number would be 34.6; a film's efficiency would be 0.0%."]}, "run_times": {"this_property": ["r²SCAN single point, 2 runs (10 atoms): 5 s (25 k-points) and 10 s (128 k-points) on 4 vCPUs (AMD EPYC).", "r²SCAN single point with band energies, 4 runs (10 atoms, 25 k-points): from 5 s (bands at 4 k-points) to 10 s (bands at 49 k-points) on 4 vCPUs, summing to 28 s.", "HSE06 single point with band energies (10 atoms, 25 k-points, bands at 4 k-points): 12 s on 16 vCPUs (AMD EPYC).", "r²SCAN+SOC single point with band energies (10 atoms, 25 k-points, with a search for the band edges over many further k-points): 6 s on 16 vCPUs (AMD EPYC).", "r²SCAN+SOC single point with independent-particle optics (10 atoms, 49 k-points, 3,136-point k-mesh for the optics, 216 bands): 5.0 min on 16 vCPUs (AMD EPYC).", "r²SCAN single point with independent-particle optics (10 atoms, 49 k-points, 3,136-point k-mesh for the optics, 108 bands): 86 s on 16 vCPUs (Intel Xeon).", "r²SCAN single point with independent-particle optics (10 atoms, 49 k-points, 108 bands, k·p interpolation between the k-points): 44 s on 4 vCPUs (AMD EPYC).", "Together these used 1.9 vCPU-hours."]}}